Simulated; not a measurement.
{"formula": "FeWO4", "space_group": "Cmmm", "property": "magnetic ground state among collinear orders", "method": {"name": "r²SCAN+U (U = 2.5 eV on Fe and 3 eV on W)", "program": "dft", "known_error": "On oxides and halides with a U in our tests, it told rightly whether a magnet has a net moment or is an antiferromagnet in 158 of 184, missed measured ordered moments by 0.3 μB on average, and gave an order to 10 of 11 that really have none. Its competing phases and elements may have used any of our builds. Put on one zero, their energies agreed within 0.13 meV per atom in nine of ten, but about one magnetic run in fifty ended in another state."}, "notes": ["The moments are spins alone, and a site's is that within a sphere whose radius is about 0.4 of its atom's shortest bond. That holds only a third to three quarters of a 4d or 5d ion's spin.", "A label such as O1 counts that element's sites, in the structure's order.", "The values with spin–orbit coupling rest on a further run, with no atom moved and the spins started along c. All the others leave it out.", "The gap in r²SCAN+U may be too narrow, but a U on Mo or W can also open a gap in a crystal that is really a metal.", "The magnetic orders were compared without spin–orbit coupling, which is strong on W, and can change which is lowest."], "caution": "Some of these results are doubtful; see the notes after them.", "structure": {"cell": {"a": 6.437, "b": 6.542, "c": 3.121}, "sites": [["Fe", "2a", 0, 0, 0], ["W", "2c", 0.5, 0, 0.5], ["O", "4h", 0.2042, 0, 0.5], ["O", "4i", 0, 0.3063, 0]], "relaxed_in": "r²SCAN+U (U = 2.5 eV on Fe and 3 eV on W)", "starting_structure": "a calculated one from the Alexandria database"}, "values": {"magnetic_order": "antiferromagnetic", "kind_of_order_is_decided_in_this_method": true, "net_moment_μB_per_formula_unit": 0.0, "site_moments_μB": {"Fe": [4.0, -4.0], "W": [0.46, -0.46], "O1": [0.13, -0.13], "O2": [0.05, -0.05]}, "with_spin_orbit": {"sizes_of_spin_moments_μB": {"Fe": 4.0, "W": 0.45}}, "without_it_on_the_same_k_points": {"sizes_of_spin_moments_μB": {"Fe": 4.01, "W": 0.46}}, "list_of_orders": [{"order": "the ground state's order (spins opposed in none of the Fe–Fe pairs at 3.15 Å, none of the Fe–W pairs at 3.58 Å and all at 3.62 Å)", "energy_meV_per_magnetic_atom": -81}, {"order": "Fe opposed to W (spins opposed in none of the Fe–Fe pairs at 3.15 Å, all of the Fe–W pairs at 3.58 Å and all at 3.62 Å)", "energy_meV_per_magnetic_atom": -68}, {"order": "spins opposed in half of the Fe–Fe pairs at 3.15 Å, 1/4 of the Fe–W pairs at 3.58 Å and 3/4 at 3.62 Å", "energy_meV_per_magnetic_atom": -61}, {"order": "spins opposed in all of the Fe–Fe pairs at 3.15 Å, half of the Fe–W pairs at 3.58 Å and half at 3.62 Å", "energy_meV_per_magnetic_atom": -44}, {"order": "parallel spins", "energy_meV_per_magnetic_atom": 0}]}, "ground_state": {"method": "r²SCAN+U", "program": "dft", "energy_above_hull_meV_per_atom": 79}, "notes_on_the_results": {"notes": ["By their coarse meshes of k-points, the list's energies can be several meV off.", "The crystal lies 79 meV per atom above another structure of this formula, a measured one (COD 9008124) in space group P2/c.", "Spins are parallel out to 3.58 Å, and opposed in all of the Fe–W pairs at 3.62 Å and in all of the Fe–Fe pairs at 4.59 Å. The spins form alternating (010) layers, 3.3 Å apart.", "This is the lowest state found from 16 collinear starts. The list's distances and energies, per Fe or W atom, are from rougher runs with fewer k-points, on the structure relaxed from parallel spins. With the two compared states relaxed and with the full k-points, this state lies 83 meV per Fe or W atom below parallel spins. The list leaves out further states, from −56 up.", "The electrons with a U may settle in several states, and this is the lowest that a search found in this cell.", "A U works against bonds between atoms of Mo or W, and favours moments in their place. In our tests the U stretched the Mo–Mo pairs of four halides 0.6 to 0.7 Å beyond their measured lengths, which r²SCAN alone missed by 0.2 to 0.3. It stretched two other crystals' by 0.2, and left several as they were. In this crystal, atoms of Mo or W have moments, and their polyhedra share edges or faces. Not all such neighbours really bond. But if these do, their moments, their couplings and the gap may be false, and a form with shorter bonds may be more stable. An oxide may also seem much more stable than it is: of 36 with such moments, the U lowered the energy above the hull in 28, and by over 100 meV per atom in 11."]}}